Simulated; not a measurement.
{"material": "amorphous La₀.₆Zr₀.₄O₁.₄₆N₀.₁₆ on GaN", "family": "amorphous insulators on GaN and silicon carbide", "design": {"channel": "GaN", "host": "La", "guest": "Zr", "share": 0.4, "nitrogen": 0.1}, "what": "one periodic stack of amorphous La₀.₆Zr₀.₄O₁.₄₆N₀.₁₆ and GaN(0001), with two interfaces", "formula": "Ga120La23Zr15H18N127O63", "method": "Quenched from the melt with the learned potential PET-MAD, and partly relaxed in r²SCAN with the channel's inner planes held. The barriers use this stack's line-up, HSE06 edges for the channel, and dielectric-dependent PBE0 edges for the vibrating glass. The channel is two mirrored halves, whose backs are capped with hydrogen and face each other across a gap.", "check_against_measurements": {"summary": "Barriers for holes were compared with 18 photoemission values from three groups, mostly of simple oxides on GaN. A change of insulator within one group's values was 0.63 eV off, against 1.03 eV for predicting no change, but among the metal oxides alone it was hardly better than predicting no change. Barriers for electrons failed the same check (1.6 eV off, no better than no change), and oxynitrides, the interface's own dipole and the other properties are unchecked.", "properties": {"barrier for holes": {"bar": "missed, with an error in a change of 0.63 eV, where 0.5 was allowed and predicting no change gives 1.03", "least_change_taken_as_resolved": "0.65 eV"}}, "failed": {"barrier for electrons": "an error in a change of 1.63 eV, against a bar of 0.50 and 1.60 for predicting no change"}}, "known_limit": "Against 12 measured cases on GaN and SiC, ten of this method's conduction edges were within about 0.8 eV, as often high as low. MgO's was about 3 eV too low, and that of an oxide of Al and Ti 1.5 eV too high. So a change in the barrier for electrons between insulators was no better than predicting none.", "caveats": ["By our own rule, a cell is partly crystallised if its cations' strongest Bragg peak is over half a perfect crystal's. Glassy ones have 0.15 to 0.4 of it, and some lie between.", "The hybrid's gaps of these glasses can miss those of real films by about 2 eV either way. Silica's is 9.9 eV against a measured 8.9 (Afanas'ev and Stesmans, 2000), and MgO's barriers on GaN are 2.3 eV for holes and 0.1 for electrons, against a measured 1.2 and 2.8 (Supardan and colleagues, 2019)."], "against_photoemission": "This very pair wasn't compared. In the check's La₂O₃ on GaN, the barrier for holes is 0.97 eV below one group's measured value. Nitrogen moves the valence edge, and this design may miss by another amount.", "quench_ps": 13.8, "partly_crystallised": false, "strongest_bragg_peak_of_the_cations": 0.236, "barriers_ev": {"electrons": 1.47, "holes": -0.007}, "r2scan_gap_at_one_k_point_ev": 1.64, "largest_force_left_ev_angstrom": 0.093, "structure_from_learned_potential": {"lattice_angstrom": [[9.567, 5.524, 0.0], [-9.567, 5.524, 0.0], [0.0, 0.0, 47.477]], "sites_fractional": [["Ga", 0.0007, 0.5007, 0.5888], ["Ga", 0.1627, 0.8317, 0.5907], ["Ga", 0.9903, 0.994, 0.5926], ["Ga", 0.1635, 0.3306, 0.5962], ["Ga", 0.3274, 0.6627, 0.5907], ["Ga", 0.3371, 0.1647, 0.5924], ["Ga", 0.4973, 0.4981, 0.5828], ["Ga", 0.6643, 0.8355, 0.5869], ["Ga", 0.4978, 0.9989, 0.5901], ["Ga", 0.6692, 0.3372, 0.5922], ["Ga", 0.8334, 0.6647, 0.5904], ["Ga", 0.8293, 0.1687, 0.5927], ["N", 0.1668, 0.6679, 0.5767], ["N", 0.331, 0.9973, 0.5775], ["N", 0.1644, 0.1632, 0.5808], ["N", 0.328, 0.4956, 0.578], ["N", 0.4942, 0.8298, 0.5766], ["N", 0.4999, 0.3321, 0.5774], ["N", 0.6665, 0.6661, 0.5769], ["N", 0.8325, 0.0044, 0.5776], ["N", 0.6642, 0.1677, 0.5778], ["N", 0.8327, 0.5004, 0.5768], ["N", 0.9957, 0.8332, 0.5772], ["N", 0.9996, 0.331, 0.5782], ["Ga", 0.1667, 0.6673, 0.5358], ["Ga", 0.3329, 0.9994, 0.5364], ["Ga", 0.1663, 0.1666, 0.538], ["Ga", 0.3297, 0.4989, 0.5358], ["Ga", 0.4983, 0.8331, 0.5357], ["Ga", 0.5001, 0.3305, 0.5356], ["Ga", 0.6686, 0.6678, 0.5349], ["Ga", 0.8351, 0.0025, 0.5362], ["Ga", 0.6671, 0.1669, 0.5366], ["Ga", 0.8331, 0.4997, 0.536], ["Ga", 0.9999, 0.834, 0.5362], ["Ga", 0.0001, 0.3323, 0.537], ["N", 0.0, 0.5, 0.5228], ["N", 0.1667, 0.8333, 0.5228], ["N", 0.0, 0.0, 0.5228], ["N", 0.1667, 0.3333, 0.5228], ["N", 0.3333, 0.6667, 0.5228], ["N", 0.3333, 0.1667, 0.5228], ["N", 0.5, 0.5, 0.5228], ["N", 0.6667, 0.8333, 0.5228], ["N", 0.5, 0.0, 0.5228], ["N", 0.6667, 0.3333, 0.5228], ["N", 0.8333, 0.6667, 0.5228], ["N", 0.8333, 0.1667, 0.5228], ["Ga", 0.0, 0.5, 0.4816], ["Ga", 0.1667, 0.8333, 0.4816], ["Ga", 0.0, 0.0, 0.4816], ["Ga", 0.1667, 0.3333, 0.4816], ["Ga", 0.3333, 0.6667, 0.4816], ["Ga", 0.3333, 0.1667, 0.4816], ["Ga", 0.5, 0.5, 0.4816], ["Ga", 0.6667, 0.8333, 0.4816], ["Ga", 0.5, 0.0, 0.4816], ["Ga", 0.6667, 0.3333, 0.4816], ["Ga", 0.8333, 0.6667, 0.4816], ["Ga", 0.8333, 0.1667, 0.4816], ["N", 0.1667, 0.6667, 0.4681], ["N", 0.3333, 1.0, 0.4681], ["N", 0.1667, 0.1667, 0.4681], ["N", 0.3333, 0.5, 0.4681], ["N", 0.5, 0.8333, 0.4681], ["N", 0.5, 0.3333, 0.4681], ["N", 0.6667, 0.6667, 0.4681], ["N", 0.8333, 1.0, 0.4681], ["N", 0.6667, 0.1667, 0.4681], ["N", 0.8333, 0.5, 0.4681], ["N", 0.0, 0.8333, 0.4681], ["N", 1.0, 0.3333, 0.4681], ["Ga", 0.1667, 0.6667, 0.4269], ["Ga", 0.3333, 1.0, 0.4269], ["Ga", 0.1667, 0.1667, 0.4269], ["Ga", 0.3333, 0.5, 0.4269], ["Ga", 0.5, 0.8333, 0.4269], ["Ga", 0.5, 0.3333, 0.4269], ["Ga", 0.6667, 0.6667, 0.4269], ["Ga", 0.8333, 1.0, 0.4269], ["Ga", 0.6667, 0.1667, 0.4269], ["Ga", 0.8333, 0.5, 0.4269], ["Ga", 0.0, 0.8333, 0.4269], ["Ga", 1.0, 0.3333, 0.4269], ["N", 0.0, 0.5, 0.4134], ["N", 0.1667, 0.8333, 0.4134], ["N", 0.0, 0.0, 0.4134], ["N", 0.1667, 0.3333, 0.4134], ["N", 0.3333, 0.6667, 0.4134], ["N", 0.3333, 0.1667, 0.4134], ["N", 0.5, 0.5, 0.4134], ["N", 0.6667, 0.8333, 0.4134], ["N", 0.5, 0.0, 0.4134], ["N", 0.6667, 0.3333, 0.4134], ["N", 0.8333, 0.6667, 0.4134], ["N", 0.8333, 0.1667, 0.4134], ["Ga", 0.0, 0.5, 0.3722], ["Ga", 0.1667, 0.8333, 0.3722], ["Ga", 0.0, 0.0, 0.3722], ["Ga", 0.1667, 0.3333, 0.3722], ["Ga", 0.3333, 0.6667, 0.3722], ["Ga", 0.3333, 0.1667, 0.3722], ["Ga", 0.5, 0.5, 0.3722], ["Ga", 0.6667, 0.8333, 0.3722], ["Ga", 0.5, 0.0, 0.3722], ["Ga", 0.6667, 0.3333, 0.3722], ["Ga", 0.8333, 0.6667, 0.3722], ["Ga", 0.8333, 0.1667, 0.3722], ["N", 0.1667, 0.6667, 0.3587], ["N", 0.3333, 1.0, 0.3587], ["N", 0.1667, 0.1667, 0.3587], ["N", 0.3333, 0.5, 0.3587], ["N", 0.5, 0.8333, 0.3587], ["N", 0.5, 0.3333, 0.3587], ["N", 0.6667, 0.6667, 0.3587], ["N", 0.8333, 1.0, 0.3587], ["N", 0.6667, 0.1667, 0.3587], ["N", 0.8333, 0.5, 0.3587], ["N", 0.0, 0.8333, 0.3587], ["N", 1.0, 0.3333, 0.3587], ["H", 0.3333, 1.0, 0.3372], ["H", 0.1667, 0.1667, 0.3372], ["H", 0.3333, 0.5, 0.3372], ["H", 0.5, 0.8333, 0.3372], ["H", 0.6667, 0.6667, 0.3372], ["H", 0.6667, 0.1667, 0.3372], ["H", 0.8333, 0.5, 0.3372], ["H", 0.0, 0.8333, 0.3372], ["H", 1.0, 0.3333, 0.3372], ["Ga", 0.0026, 0.4971, 0.9998], ["Ga", 0.1725, 0.8268, 0.9982], ["Ga", 0.9923, 0.9853, 0.9968], ["Ga", 0.1705, 0.3369, 0.9985], ["Ga", 0.3393, 0.6694, 0.9995], ["Ga", 0.3142, 0.1506, 0.0001], ["Ga", 0.4973, 0.4955, 0.9979], ["Ga", 0.666, 0.8356, 0.0076], ["Ga", 0.5058, 0.0142, 0.9989], ["Ga", 0.6654, 0.3362, 0.0007], ["Ga", 0.8398, 0.6673, 0.0088], ["Ga", 0.8358, 0.1658, 0.0025], ["N", 0.1698, 0.6627, 0.0133], ["N", 0.3316, 0.9949, 0.0135], ["N", 0.1539, 0.1607, 0.0127], ["N", 0.3378, 0.5018, 0.0132], ["N", 0.5024, 0.8419, 0.0137], ["N", 0.4898, 0.3253, 0.0121], ["N", 0.6678, 0.6655, 0.0125], ["N", 0.8355, 0.9967, 0.0148], ["N", 0.6717, 0.1735, 0.0145], ["N", 0.8357, 0.4989, 0.0148], ["N", 0.0084, 0.8322, 0.0141], ["N", 0.004, 0.3336, 0.0139], ["Ga", 0.1669, 0.6664, 0.0543], ["Ga", 0.3331, 0.9994, 0.0545], ["Ga", 0.1649, 0.1666, 0.0539], ["Ga", 0.3331, 0.4997, 0.0542], ["Ga", 0.4978, 0.8347, 0.0554], ["Ga", 0.4978, 0.3315, 0.054], ["Ga", 0.6646, 0.6647, 0.0563], ["Ga", 0.8362, 0.0016, 0.0558], ["Ga", 0.6668, 0.167, 0.0551], ["Ga", 0.834, 0.4972, 0.0561], ["Ga", 0.0045, 0.8367, 0.0555], ["Ga", 0.0018, 0.334, 0.0547], ["N", 0.0, 0.5, 0.0682], ["N", 0.1667, 0.8333, 0.0682], ["N", 0.0, 0.0, 0.0682], ["N", 0.1667, 0.3333, 0.0682], ["N", 0.3333, 0.6667, 0.0682], ["N", 0.3333, 0.1667, 0.0682], ["N", 0.5, 0.5, 0.0682], ["N", 0.6667, 0.8333, 0.0682], ["N", 0.5, 0.0, 0.0682], ["N", 0.6667, 0.3333, 0.0682], ["N", 0.8333, 0.6667, 0.0682], ["N", 0.8333, 0.1667, 0.0682], ["Ga", 0.0, 0.5, 0.1094], ["Ga", 0.1667, 0.8333, 0.1094], ["Ga", 0.0, 0.0, 0.1094], ["Ga", 0.1667, 0.3333, 0.1094], ["Ga", 0.3333, 0.6667, 0.1094], ["Ga", 0.3333, 0.1667, 0.1094], ["Ga", 0.5, 0.5, 0.1094], ["Ga", 0.6667, 0.8333, 0.1094], ["Ga", 0.5, 0.0, 0.1094], ["Ga", 0.6667, 0.3333, 0.1094], ["Ga", 0.8333, 0.6667, 0.1094], ["Ga", 0.8333, 0.1667, 0.1094], ["N", 0.1667, 0.6667, 0.1229], ["N", 0.3333, 1.0, 0.1229], ["N", 0.1667, 0.1667, 0.1229], ["N", 0.3333, 0.5, 0.1229], ["N", 0.5, 0.8333, 0.1229], ["N", 0.5, 0.3333, 0.1229], ["N", 0.6667, 0.6667, 0.1229], ["N", 0.8333, 1.0, 0.1229], ["N", 0.6667, 0.1667, 0.1229], ["N", 0.8333, 0.5, 0.1229], ["N", 0.0, 0.8333, 0.1229], ["N", 1.0, 0.3333, 0.1229], ["Ga", 0.1667, 0.6667, 0.1641], ["Ga", 0.3333, 1.0, 0.1641], ["Ga", 0.1667, 0.1667, 0.1641], ["Ga", 0.3333, 0.5, 0.1641], ["Ga", 0.5, 0.8333, 0.1641], ["Ga", 0.5, 0.3333, 0.1641], ["Ga", 0.6667, 0.6667, 0.1641], ["Ga", 0.8333, 1.0, 0.1641], ["Ga", 0.6667, 0.1667, 0.1641], ["Ga", 0.8333, 0.5, 0.1641], ["Ga", 0.0, 0.8333, 0.1641], ["Ga", 1.0, 0.3333, 0.1641], ["N", 0.0, 0.5, 0.1776], ["N", 0.1667, 0.8333, 0.1776], ["N", 0.0, 0.0, 0.1776], ["N", 0.1667, 0.3333, 0.1776], ["N", 0.3333, 0.6667, 0.1776], ["N", 0.3333, 0.1667, 0.1776], ["N", 0.5, 0.5, 0.1776], ["N", 0.6667, 0.8333, 0.1776], ["N", 0.5, 0.0, 0.1776], ["N", 0.6667, 0.3333, 0.1776], ["N", 0.8333, 0.6667, 0.1776], ["N", 0.8333, 0.1667, 0.1776], ["Ga", 0.0, 0.5, 0.2188], ["Ga", 0.1667, 0.8333, 0.2188], ["Ga", 0.0, 0.0, 0.2188], ["Ga", 0.1667, 0.3333, 0.2188], ["Ga", 0.3333, 0.6667, 0.2188], ["Ga", 0.3333, 0.1667, 0.2188], ["Ga", 0.5, 0.5, 0.2188], ["Ga", 0.6667, 0.8333, 0.2188], ["Ga", 0.5, 0.0, 0.2188], ["Ga", 0.6667, 0.3333, 0.2188], ["Ga", 0.8333, 0.6667, 0.2188], ["Ga", 0.8333, 0.1667, 0.2188], ["N", 0.1667, 0.6667, 0.2323], ["N", 0.3333, 1.0, 0.2323], ["N", 0.1667, 0.1667, 0.2323], ["N", 0.3333, 0.5, 0.2323], ["N", 0.5, 0.8333, 0.2323], ["N", 0.5, 0.3333, 0.2323], ["N", 0.6667, 0.6667, 0.2323], ["N", 0.8333, 1.0, 0.2323], ["N", 0.6667, 0.1667, 0.2323], ["N", 0.8333, 0.5, 0.2323], ["N", 0.0, 0.8333, 0.2323], ["N", 1.0, 0.3333, 0.2323], ["H", 0.3333, 1.0, 0.2538], ["H", 0.1667, 0.1667, 0.2538], ["H", 0.3333, 0.5, 0.2538], ["H", 0.5, 0.8333, 0.2538], ["H", 0.6667, 0.6667, 0.2538], ["H", 0.6667, 0.1667, 0.2538], ["H", 0.8333, 0.5, 0.2538], ["H", 0.0, 0.8333, 0.2538], ["H", 1.0, 0.3333, 0.2538], ["O", 0.8304, 0.1158, 0.9043], ["O", 0.0688, 0.5319, 0.7944], ["La", 0.8484, 0.4777, 0.8004], ["O", 0.624, 0.7819, 0.9198], ["O", 0.8335, 0.7605, 0.7423], ["O", 0.1284, 0.3615, 0.7503], ["Zr", 0.3319, 0.4294, 0.7568], ["O", 0.6038, 0.239, 0.9039], ["Zr", 0.1301, 0.9338, 0.9328], ["O", 0.3319, 0.661, 0.6301], ["O", 0.5119, 0.9873, 0.6292], ["O", 0.4739, 0.3842, 0.8438], ["N", 0.3516, 0.5285, 0.7935], ["Zr", 0.9871, 0.3454, 0.6516], ["O", 0.6048, 0.4578, 0.7837], ["O", 0.1348, 0.8125, 0.6823], ["O", 0.2507, 0.6036, 0.7009], ["Zr", 0.4902, 0.8123, 0.6482], ["N", 0.4804, 0.5303, 0.727], ["O", 0.8381, 0.1499, 0.9647], ["O", 0.3124, 0.9887, 0.9102], ["O", 0.7954, 0.4674, 0.8523], ["O", 0.2349, 0.0689, 0.8383], ["Zr", 0.0114, 0.8228, 0.7168], ["La", 0.0591, 0.3074, 0.7991], ["O", 0.4659, 0.8878, 0.6861], ["O", 0.9671, 0.0505, 0.7942], ["N", 0.2609, 0.6809, 0.9073], ["O", 0.9461, 0.4536, 0.9025], ["O", 0.5569, 0.6859, 0.6706], ["Zr", 0.7236, 0.924, 0.8857], ["O", 0.6955, 0.5287, 0.8994], ["Zr", 0.6019, 0.3528, 0.8709], ["La", 0.2793, 0.8727, 0.8652], ["Zr", 0.8835, 0.6514, 0.8781], ["O", 0.5211, 0.5135, 0.9594], ["O", 0.3031, 0.2354, 0.6868], ["Zr", 0.7792, 0.7967, 0.6533], ["O", 0.9524, 0.9574, 0.6324], ["La", 0.5756, 0.6069, 0.8142], ["Zr", 0.3181, 0.1605, 0.7234], ["O", 0.8117, 0.0249, 0.8489], ["O", 0.1334, 0.8216, 0.629], ["O", 0.0813, 0.6926, 0.7338], ["Zr", 0.9015, 0.0961, 0.7064], ["O", 0.5485, 0.9169, 0.8759], ["La", 0.9742, 0.93, 0.8352], ["Zr", 0.8151, 0.8937, 0.7732], ["La", 0.8919, 0.2861, 0.8649], ["O", 0.0436, 0.7622, 0.8509], ["O", 0.8244, 0.7532, 0.8046], ["Zr", 0.0827, 0.6216, 0.9282], ["O", 0.0091, 0.5163, 0.6275], ["O", 0.6594, 0.8325, 0.6258], ["O", 0.0568, 0.0241, 0.7112], ["La", 0.3139, 0.4478, 0.675], ["O", 0.6755, 0.3492, 0.6304], ["O", 0.5214, 0.0669, 0.9618], ["N", 0.7854, 0.0133, 0.7418], ["O", 0.4151, 0.8232, 0.7425], ["La", 0.6119, 0.184, 0.6586], ["O", 0.7826, 0.9273, 0.684], ["O", 0.2546, 0.9614, 0.727], ["O", 0.8226, 0.1894, 0.6322], ["O", 0.8478, 0.2757, 0.8158], ["O", 0.3811, 0.6977, 0.9623], ["La", 0.6688, 0.4931, 0.7359], ["N", 0.9529, 0.9234, 0.9585], ["La", 0.7468, 0.6849, 0.9379], ["O", 0.3742, 0.8524, 0.8238], ["O", 0.8104, 0.7899, 0.8724], ["La", 0.6443, 0.1339, 0.7422], ["La", 0.1719, 0.0394, 0.6547], ["O", 0.6787, 0.38, 0.9631], ["La", 0.2403, 0.2365, 0.8689], ["N", 0.1583, 0.3431, 0.6357], ["La", 0.2963, 0.7122, 0.786], ["La", 0.7866, 0.2892, 0.9368], ["La", 0.4276, 0.2076, 0.8061], ["La", 0.4478, 0.888, 0.9289], ["O", 0.8715, 0.7206, 0.6838], ["O", 0.8013, 0.3842, 0.7522], ["O", 0.5643, 0.1882, 0.8448], ["Zr", 0.9892, 0.6578, 0.6534], ["O", 0.3918, 0.3576, 0.9036], ["O", 0.628, 0.83, 0.7919], ["O", 0.0932, 0.3062, 0.8494], ["O", 0.1009, 0.0639, 0.9037], ["O", 0.5467, 0.1136, 0.7856], ["La", 0.3616, 0.5386, 0.9287], ["La", 0.0109, 0.4509, 0.7228], ["O", 0.3122, 0.2358, 0.7621], ["O", 0.9501, 0.4898, 0.6785], ["La", 0.6179, 0.0202, 0.8228], ["O", 0.1767, 0.805, 0.9593], ["N", 0.9869, 0.7357, 0.9152], ["Zr", 0.2808, 0.793, 0.7102], ["O", 0.1911, 0.3554, 0.9595], ["O", 0.3627, 0.1551, 0.6304], ["O", 0.0547, 0.2989, 0.6902], ["O", 0.2568, 0.1058, 0.9623], ["La", 0.5794, 0.7768, 0.7172], ["O", 0.9903, 0.4857, 0.9615], ["La", 0.0121, 0.1477, 0.9385], ["O", 0.7802, 0.1909, 0.6984], ["O", 0.5256, 0.2426, 0.7203], ["O", 0.8278, 0.6639, 0.6301], ["La", 0.4593, 0.2569, 0.9383]]}, "structure_after_r2scan": {"lattice_angstrom": [[9.567, 5.524, 0.0], [-9.567, 5.524, 0.0], [0.0, 0.0, 47.477]], "sites_fractional": [["Ga", 0.0003, 0.4993, 0.5892], ["Ga", 0.1628, 0.8304, 0.5908], ["Ga", 0.991, 0.9934, 0.5925], ["Ga", 0.1626, 0.33, 0.5958], ["Ga", 0.3285, 0.6626, 0.5909], ["Ga", 0.3349, 0.1636, 0.5921], ["Ga", 0.4979, 0.4983, 0.5836], ["Ga", 0.6654, 0.8361, 0.5874], ["Ga", 0.4982, 0.9987, 0.5908], ["Ga", 0.6682, 0.3351, 0.593], ["Ga", 0.8345, 0.664, 0.5908], ["Ga", 0.8296, 0.1682, 0.5927], ["N", 0.1669, 0.6664, 0.5767], ["N", 0.3314, 0.9964, 0.5774], ["N", 0.1636, 0.1627, 0.5799], ["N", 0.3291, 0.4958, 0.5778], ["N", 0.4953, 0.8301, 0.5766], ["N", 0.4999, 0.3319, 0.5775], ["N", 0.6672, 0.6662, 0.5771], ["N", 0.8329, 0.0042, 0.5774], ["N", 0.6641, 0.167, 0.5779], ["N", 0.8318, 0.4987, 0.5771], ["N", 0.996, 0.832, 0.5769], ["N", 0.9989, 0.3306, 0.5778], ["Ga", 0.1667, 0.6672, 0.5361], ["Ga", 0.3331, 0.9992, 0.5366], ["Ga", 0.1659, 0.1664, 0.538], ["Ga", 0.3299, 0.4989, 0.5361], ["Ga", 0.4984, 0.8333, 0.536], ["Ga", 0.5002, 0.3307, 0.5359], ["Ga", 0.6687, 0.6678, 0.5354], ["Ga", 0.8351, 0.0026, 0.5364], ["Ga", 0.667, 0.1669, 0.537], ["Ga", 0.8329, 0.4995, 0.5364], ["Ga", 0.9999, 0.8339, 0.5364], ["Ga", 0.9999, 0.3323, 0.5371], ["N", 0.0, 0.5, 0.5228], ["N", 0.1667, 0.8333, 0.5228], ["N", 0.0, 0.0, 0.5228], ["N", 0.1667, 0.3333, 0.5228], ["N", 0.3333, 0.6667, 0.5228], ["N", 0.3333, 0.1667, 0.5228], ["N", 0.5, 0.5, 0.5228], ["N", 0.6667, 0.8333, 0.5228], ["N", 0.5, 0.0, 0.5228], ["N", 0.6667, 0.3333, 0.5228], ["N", 0.8333, 0.6667, 0.5228], ["N", 0.8333, 0.1667, 0.5228], ["Ga", 0.0, 0.5, 0.4816], ["Ga", 0.1667, 0.8333, 0.4816], ["Ga", 0.0, 0.0, 0.4816], ["Ga", 0.1667, 0.3333, 0.4816], ["Ga", 0.3333, 0.6667, 0.4816], ["Ga", 0.3333, 0.1667, 0.4816], ["Ga", 0.5, 0.5, 0.4816], ["Ga", 0.6667, 0.8333, 0.4816], ["Ga", 0.5, 0.0, 0.4816], ["Ga", 0.6667, 0.3333, 0.4816], ["Ga", 0.8333, 0.6667, 0.4816], ["Ga", 0.8333, 0.1667, 0.4816], ["N", 0.1667, 0.6667, 0.4681], ["N", 0.3333, 1.0, 0.4681], ["N", 0.1667, 0.1667, 0.4681], ["N", 0.3333, 0.5, 0.4681], ["N", 0.5, 0.8333, 0.4681], ["N", 0.5, 0.3333, 0.4681], ["N", 0.6667, 0.6667, 0.4681], ["N", 0.8333, 1.0, 0.4681], ["N", 0.6667, 0.1667, 0.4681], ["N", 0.8333, 0.5, 0.4681], ["N", 0.0, 0.8333, 0.4681], ["N", 1.0, 0.3333, 0.4681], ["Ga", 0.1667, 0.6667, 0.4269], ["Ga", 0.3333, 1.0, 0.4269], ["Ga", 0.1667, 0.1667, 0.4269], ["Ga", 0.3333, 0.5, 0.4269], ["Ga", 0.5, 0.8333, 0.4269], ["Ga", 0.5, 0.3333, 0.4269], ["Ga", 0.6667, 0.6667, 0.4269], ["Ga", 0.8333, 1.0, 0.4269], ["Ga", 0.6667, 0.1667, 0.4269], ["Ga", 0.8333, 0.5, 0.4269], ["Ga", 0.0, 0.8333, 0.4269], ["Ga", 1.0, 0.3333, 0.4269], ["N", 0.0, 0.5, 0.4134], ["N", 0.1667, 0.8333, 0.4134], ["N", 0.0, 0.0, 0.4134], ["N", 0.1667, 0.3333, 0.4134], ["N", 0.3333, 0.6667, 0.4134], ["N", 0.3333, 0.1667, 0.4134], ["N", 0.5, 0.5, 0.4134], ["N", 0.6667, 0.8333, 0.4134], ["N", 0.5, 0.0, 0.4134], ["N", 0.6667, 0.3333, 0.4134], ["N", 0.8333, 0.6667, 0.4134], ["N", 0.8333, 0.1667, 0.4134], ["Ga", 0.0, 0.5, 0.3722], ["Ga", 0.1667, 0.8333, 0.3722], ["Ga", 0.0, 0.0, 0.3722], ["Ga", 0.1667, 0.3333, 0.3722], ["Ga", 0.3333, 0.6667, 0.3722], ["Ga", 0.3333, 0.1667, 0.3722], ["Ga", 0.5, 0.5, 0.3722], ["Ga", 0.6667, 0.8333, 0.3722], ["Ga", 0.5, 0.0, 0.3722], ["Ga", 0.6667, 0.3333, 0.3722], ["Ga", 0.8333, 0.6667, 0.3722], ["Ga", 0.8333, 0.1667, 0.3722], ["N", 0.1667, 0.6667, 0.3587], ["N", 0.3333, 1.0, 0.3587], ["N", 0.1667, 0.1667, 0.3587], ["N", 0.3333, 0.5, 0.3587], ["N", 0.5, 0.8333, 0.3587], ["N", 0.5, 0.3333, 0.3587], ["N", 0.6667, 0.6667, 0.3587], ["N", 0.8333, 1.0, 0.3587], ["N", 0.6667, 0.1667, 0.3587], ["N", 0.8333, 0.5, 0.3587], ["N", 0.0, 0.8333, 0.3587], ["N", 1.0, 0.3333, 0.3587], ["H", 0.3333, 1.0, 0.3372], ["H", 0.1667, 0.1667, 0.3372], ["H", 0.3333, 0.5, 0.3372], ["H", 0.5, 0.8333, 0.3372], ["H", 0.6667, 0.6667, 0.3372], ["H", 0.6667, 0.1667, 0.3372], ["H", 0.8333, 0.5, 0.3372], ["H", 0.0, 0.8333, 0.3372], ["H", 1.0, 0.3333, 0.3372], ["Ga", 0.0043, 0.4995, 0.9993], ["Ga", 0.174, 0.8299, 0.9981], ["Ga", 0.9937, 0.987, 0.9964], ["Ga", 0.1724, 0.3406, 0.9983], ["Ga", 0.3412, 0.673, 0.999], ["Ga", 0.3163, 0.1543, 0.9993], ["Ga", 0.5004, 0.4991, 0.9972], ["Ga", 0.6677, 0.8382, 0.0064], ["Ga", 0.5062, 0.0158, 0.9985], ["Ga", 0.6667, 0.3372, 0.9998], ["Ga", 0.8409, 0.6698, 0.0075], ["Ga", 0.8366, 0.1688, 0.0016], ["N", 0.1709, 0.6652, 0.0131], ["N", 0.3328, 0.9983, 0.0134], ["N", 0.1561, 0.1638, 0.0125], ["N", 0.3406, 0.5054, 0.013], ["N", 0.5044, 0.8446, 0.0137], ["N", 0.4922, 0.3284, 0.0118], ["N", 0.6692, 0.6681, 0.0128], ["N", 0.8366, 0.9997, 0.0143], ["N", 0.6726, 0.1751, 0.0143], ["N", 0.8368, 0.5012, 0.0142], ["N", 0.0095, 0.8339, 0.0141], ["N", 0.0052, 0.3362, 0.0138], ["Ga", 0.1671, 0.6666, 0.054], ["Ga", 0.3333, 0.9998, 0.0541], ["Ga", 0.1649, 0.1669, 0.0536], ["Ga", 0.3335, 0.5002, 0.0539], ["Ga", 0.4984, 0.8351, 0.055], ["Ga", 0.4978, 0.3318, 0.0535], ["Ga", 0.6649, 0.6651, 0.0558], ["Ga", 0.836, 0.0019, 0.0552], ["Ga", 0.6669, 0.1673, 0.0547], ["Ga", 0.8341, 0.4977, 0.0554], ["Ga", 0.0044, 0.8366, 0.0552], ["Ga", 0.0017, 0.3342, 0.0544], ["N", 0.0, 0.5, 0.0682], ["N", 0.1667, 0.8333, 0.0682], ["N", 0.0, 0.0, 0.0682], ["N", 0.1667, 0.3333, 0.0682], ["N", 0.3333, 0.6667, 0.0682], ["N", 0.3333, 0.1667, 0.0682], ["N", 0.5, 0.5, 0.0682], ["N", 0.6667, 0.8333, 0.0682], ["N", 0.5, 0.0, 0.0682], ["N", 0.6667, 0.3333, 0.0682], ["N", 0.8333, 0.6667, 0.0682], ["N", 0.8333, 0.1667, 0.0682], ["Ga", 0.0, 0.5, 0.1094], ["Ga", 0.1667, 0.8333, 0.1094], ["Ga", 0.0, 0.0, 0.1094], ["Ga", 0.1667, 0.3333, 0.1094], ["Ga", 0.3333, 0.6667, 0.1094], ["Ga", 0.3333, 0.1667, 0.1094], ["Ga", 0.5, 0.5, 0.1094], ["Ga", 0.6667, 0.8333, 0.1094], ["Ga", 0.5, 0.0, 0.1094], ["Ga", 0.6667, 0.3333, 0.1094], ["Ga", 0.8333, 0.6667, 0.1094], ["Ga", 0.8333, 0.1667, 0.1094], ["N", 0.1667, 0.6667, 0.1229], ["N", 0.3333, 1.0, 0.1229], ["N", 0.1667, 0.1667, 0.1229], ["N", 0.3333, 0.5, 0.1229], ["N", 0.5, 0.8333, 0.1229], ["N", 0.5, 0.3333, 0.1229], ["N", 0.6667, 0.6667, 0.1229], ["N", 0.8333, 1.0, 0.1229], ["N", 0.6667, 0.1667, 0.1229], ["N", 0.8333, 0.5, 0.1229], ["N", 0.0, 0.8333, 0.1229], ["N", 1.0, 0.3333, 0.1229], ["Ga", 0.1667, 0.6667, 0.1641], ["Ga", 0.3333, 1.0, 0.1641], ["Ga", 0.1667, 0.1667, 0.1641], ["Ga", 0.3333, 0.5, 0.1641], ["Ga", 0.5, 0.8333, 0.1641], ["Ga", 0.5, 0.3333, 0.1641], ["Ga", 0.6667, 0.6667, 0.1641], ["Ga", 0.8333, 1.0, 0.1641], ["Ga", 0.6667, 0.1667, 0.1641], ["Ga", 0.8333, 0.5, 0.1641], ["Ga", 0.0, 0.8333, 0.1641], ["Ga", 1.0, 0.3333, 0.1641], ["N", 0.0, 0.5, 0.1776], ["N", 0.1667, 0.8333, 0.1776], ["N", 0.0, 0.0, 0.1776], ["N", 0.1667, 0.3333, 0.1776], ["N", 0.3333, 0.6667, 0.1776], ["N", 0.3333, 0.1667, 0.1776], ["N", 0.5, 0.5, 0.1776], ["N", 0.6667, 0.8333, 0.1776], ["N", 0.5, 0.0, 0.1776], ["N", 0.6667, 0.3333, 0.1776], ["N", 0.8333, 0.6667, 0.1776], ["N", 0.8333, 0.1667, 0.1776], ["Ga", 0.0, 0.5, 0.2188], ["Ga", 0.1667, 0.8333, 0.2188], ["Ga", 0.0, 0.0, 0.2188], ["Ga", 0.1667, 0.3333, 0.2188], ["Ga", 0.3333, 0.6667, 0.2188], ["Ga", 0.3333, 0.1667, 0.2188], ["Ga", 0.5, 0.5, 0.2188], ["Ga", 0.6667, 0.8333, 0.2188], ["Ga", 0.5, 0.0, 0.2188], ["Ga", 0.6667, 0.3333, 0.2188], ["Ga", 0.8333, 0.6667, 0.2188], ["Ga", 0.8333, 0.1667, 0.2188], ["N", 0.1667, 0.6667, 0.2323], ["N", 0.3333, 1.0, 0.2323], ["N", 0.1667, 0.1667, 0.2323], ["N", 0.3333, 0.5, 0.2323], ["N", 0.5, 0.8333, 0.2323], ["N", 0.5, 0.3333, 0.2323], ["N", 0.6667, 0.6667, 0.2323], ["N", 0.8333, 1.0, 0.2323], ["N", 0.6667, 0.1667, 0.2323], ["N", 0.8333, 0.5, 0.2323], ["N", 0.0, 0.8333, 0.2323], ["N", 1.0, 0.3333, 0.2323], ["H", 0.3333, 1.0, 0.2538], ["H", 0.1667, 0.1667, 0.2538], ["H", 0.3333, 0.5, 0.2538], ["H", 0.5, 0.8333, 0.2538], ["H", 0.6667, 0.6667, 0.2538], ["H", 0.6667, 0.1667, 0.2538], ["H", 0.8333, 0.5, 0.2538], ["H", 0.0, 0.8333, 0.2538], ["H", 1.0, 0.3333, 0.2538], ["O", 0.8412, 0.1242, 0.9035], ["O", 0.0696, 0.5159, 0.7882], ["La", 0.8486, 0.463, 0.7983], ["O", 0.6254, 0.788, 0.9194], ["O", 0.8423, 0.7536, 0.7415], ["O", 0.1394, 0.3466, 0.748], ["Zr", 0.3424, 0.4208, 0.7562], ["O", 0.6075, 0.2322, 0.9031], ["Zr", 0.135, 0.9402, 0.932], ["O", 0.339, 0.6621, 0.6298], ["O", 0.5132, 0.9852, 0.6294], ["O", 0.4776, 0.3722, 0.8436], ["N", 0.3599, 0.5204, 0.7925], ["Zr", 0.9877, 0.3406, 0.6522], ["O", 0.615, 0.4467, 0.7831], ["O", 0.1444, 0.8086, 0.682], ["O", 0.2616, 0.6027, 0.6998], ["Zr", 0.4954, 0.8118, 0.6488], ["N", 0.4897, 0.524, 0.7263], ["O", 0.8407, 0.1594, 0.9638], ["O", 0.3173, 0.001, 0.9096], ["O", 0.8009, 0.456, 0.8504], ["O", 0.2377, 0.0564, 0.8393], ["Zr", 0.0227, 0.8188, 0.717], ["La", 0.0637, 0.294, 0.7973], ["O", 0.4773, 0.8942, 0.6863], ["O", 0.9824, 0.0396, 0.7939], ["N", 0.2712, 0.6928, 0.9068], ["O", 0.9534, 0.4783, 0.8999], ["O", 0.5657, 0.6851, 0.6698], ["Zr", 0.737, 0.9266, 0.8851], ["O", 0.7005, 0.5165, 0.8984], ["Zr", 0.6108, 0.3432, 0.8688], ["La", 0.2859, 0.8733, 0.8639], ["Zr", 0.8966, 0.6339, 0.8793], ["O", 0.5291, 0.5214, 0.959], ["O", 0.3083, 0.2341, 0.6859], ["Zr", 0.7826, 0.7937, 0.6535], ["O", 0.9559, 0.9556, 0.6314], ["La", 0.5835, 0.5961, 0.8133], ["Zr", 0.3219, 0.1536, 0.7221], ["O", 0.8252, 0.02, 0.8483], ["O", 0.1327, 0.8163, 0.6286], ["O", 0.0938, 0.6898, 0.7336], ["Zr", 0.914, 0.0953, 0.7072], ["O", 0.5637, 0.9202, 0.874], ["La", 0.9767, 0.9151, 0.8363], ["Zr", 0.8267, 0.886, 0.7733], ["La", 0.9035, 0.2854, 0.8634], ["O", 0.0476, 0.7476, 0.8509], ["O", 0.8319, 0.7427, 0.8041], ["Zr", 0.0964, 0.6348, 0.929], ["O", 0.0063, 0.5102, 0.6275], ["O", 0.6645, 0.8356, 0.6259], ["O", 0.073, 0.0228, 0.711], ["La", 0.3172, 0.4436, 0.6748], ["O", 0.6689, 0.3411, 0.631], ["O", 0.5218, 0.0684, 0.9617], ["N", 0.7965, 0.0102, 0.7421], ["O", 0.4262, 0.8163, 0.7423], ["La", 0.6134, 0.1797, 0.661], ["O", 0.7981, 0.9264, 0.6843], ["O", 0.2647, 0.9566, 0.727], ["O", 0.8251, 0.1881, 0.6317], ["O", 0.855, 0.2646, 0.815], ["O", 0.3854, 0.7076, 0.9622], ["La", 0.6751, 0.4799, 0.7342], ["N", 0.9557, 0.9278, 0.9583], ["La", 0.7506, 0.6894, 0.9343], ["O", 0.3771, 0.8487, 0.8224], ["O", 0.817, 0.7837, 0.8755], ["La", 0.6414, 0.1165, 0.7405], ["La", 0.1707, 0.033, 0.6552], ["O", 0.682, 0.3795, 0.9624], ["La", 0.2435, 0.2308, 0.8686], ["N", 0.1574, 0.3414, 0.6349], ["La", 0.3013, 0.7015, 0.7854], ["La", 0.7962, 0.3006, 0.9347], ["La", 0.4303, 0.1918, 0.8057], ["La", 0.4604, 0.8995, 0.9273], ["O", 0.8829, 0.7227, 0.6831], ["O", 0.8027, 0.3706, 0.7503], ["O", 0.5702, 0.1785, 0.8434], ["Zr", 0.9926, 0.6542, 0.654], ["O", 0.3789, 0.3582, 0.9049], ["O", 0.6404, 0.825, 0.792], ["O", 0.1034, 0.3062, 0.8477], ["O", 0.095, 0.0627, 0.9034], ["O", 0.556, 0.1078, 0.7845], ["La", 0.3668, 0.5454, 0.9288], ["La", 0.0192, 0.4468, 0.724], ["O", 0.328, 0.2293, 0.7612], ["O", 0.9545, 0.4871, 0.6792], ["La", 0.626, 0.01, 0.8219], ["O", 0.1811, 0.8124, 0.9595], ["N", 0.9971, 0.7417, 0.9155], ["Zr", 0.2908, 0.7898, 0.7102], ["O", 0.193, 0.3634, 0.9597], ["O", 0.3543, 0.1522, 0.6297], ["O", 0.0636, 0.2986, 0.6896], ["O", 0.2618, 0.1153, 0.9617], ["La", 0.5907, 0.7698, 0.7177], ["O", 0.9963, 0.4915, 0.9609], ["La", 0.0172, 0.1525, 0.9387], ["O", 0.7891, 0.1836, 0.6972], ["O", 0.5302, 0.2287, 0.7154], ["O", 0.829, 0.6597, 0.6301], ["La", 0.4637, 0.2598, 0.9368]]}, "definitions": "The barrier for holes is the channel's valence edge less the insulator's, and that for electrons is the insulator's conduction edge less the channel's. By our own rule, the glass's valence edge passes over one filled level for every 20 anions, which in oxides usually puts it 0.2 to 0.7 eV under the highest, and with nitrogen can put it further. Its conduction edge passes over up to as many empty levels that are spread over fewer than ten atoms.", "run_times": ["r²SCAN and HSE06 on the channel's crystal (4 atoms): 11 s on 16 vCPUs (Intel Xeon).", "melt, quench and vibrations of the glass with PET-MAD, 6 runs (97 atoms): 1,622 to 1,742 s each on 4 vCPUs (AMD EPYC).", "r²SCAN relaxation of the glass in the DFT code, 6 runs (97 atoms): 232 to 1,474 s each on 16 vCPUs (AMD EPYC, Intel Xeon).", "levels of the glass in the DFT code, once with HSE06 and twice with dielectric-dependent PBE0, 6 runs (97 atoms): 273 to 1,194 s each on 16 vCPUs (AMD EPYC, Intel Xeon).", "melt and quench of the insulator on the channel with PET-MAD, 10 runs (276 atoms): 1,231 to 2,625 s each on 16 vCPUs (AMD EPYC).", "r²SCAN relaxation of the stack in the DFT code, 10 runs (366 atoms): 362 to 1,132 s each on 16 vCPUs (AMD EPYC, Intel Xeon)."]}